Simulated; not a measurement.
{"subject": "Diffusion of one Ru adatom on one layer of pseudomorphic Cu on Mo(110)", "series": ["Adatoms on one layer of pseudomorphic Cu on Mo(110), in which the adatom changes", "Ru adatoms on Mo(110), with a pseudomorphic cap beneath them, in which the cap changes"], "substrate": "The cell has Cu₁₆Mo₄₈ and one adatom, in 10.89 × 10.89 Å at 109°, and is 22.2 Å high. It was cut from the bcc crystal (a = 3.143 Å in r²SCAN+rVV10), with close-packed rows along x, and its lowest 32 atoms are held. The added element's arrangement is a chosen model, begun on the sites that continue the metal's own stacking, and wasn't compared with others, such as mixed, clustered or misfitted ones. The clean slab was relaxed in each semilocal method, also from one random shake, which found nothing lower by over 0.02 eV. No other reconstruction was tried, whatever the real face does.", "method": {"r²SCAN+rVV10": "Plane-wave PAW in the DFT code, with a cutoff of 450 eV (the middle of a smooth one), 3 × 3 k-points centred on Γ, Gaussian smearing of 0.15 eV extrapolated to zero, and a dipole correction. Spin is collinear, with a free moment. Each site and saddle is converged to 0.03 eV/Å on DFT's own forces, and each saddle's DFT curvature along its path is negative or nearly zero, unless a doubt says otherwise. Forces had an SCF tolerance of 1e-6 eV an atom, which is looser than the default. Each energy had the default, and the program's search for lower electronic states.", "PBEsol": "Converged in the same way at its own lattice constant (-0.4%), with a cutoff of 420 eV. Its points began at r²SCAN+rVV10's, and it had no search of its own for other sites or paths.", "RPBE": "Converged in the same way at its own lattice constant (+1.0%), with a cutoff of 420 eV. Its points began at r²SCAN+rVV10's, and it had no search of its own for other sites or paths.", "search": "The learned potential PET-MAD-S v1.6.0 and then PET-OMat-S v1.0.0, corrected to this case's 8 r²SCAN+rVV10 points, proposed the structures. From 6 unlike places it found 0 sites and traced 0 paths between sites. Exchange with the surface's atoms isn't covered. Every energy here is DFT's, but which sites a saddle joins, and the stability of each point in other directions, rest on that corrected potential.", "left_out": "The energies have no zero-point or thermal part, and no spin–orbit coupling. The cell is neutral, and the surface has no defects but those named."}, "known_errors": ["No measurement on a strained, capped, alloyed or partly covered metal was compared. Against 87 measured barriers on flat faces, mostly of metals, r²SCAN+rVV10's median error is 26% (0.08 eV), more often too high than too low, which misses our mark of 20%. Between cases that share an adatom or a substrate and differ by over 0.1 eV, it has the right order in 169 of 186 pairs, with a mean error of 47% of the mean difference. The measurements have errors too, and those of different laboratories sometimes differ severalfold. On the 67 that all three have, the median errors are 25% in r²SCAN+rVV10, 26% in PBEsol and 19% in RPBE.", "Against 26 measured adsorption energies of metal atoms, nearly all on metals, r²SCAN+rVV10's median error is 26% (0.53 eV; always guessing the measured median gives 15%), and it binds too strongly in 21. That misses our mark of 10%.", "A harder search from other starts, begun on another potential, was made for 24 random cases of this sort. It changed none of 31 barriers by over 0.03 eV, and 2 more had a value in only one of the searches. Rearranged structures are only met by chance, and it met one over 0.1 eV below the usual search's lowest in 1 of those cases. In one its lowest site was 1.6 eV (20%) higher.", "In 15 random cases on flat metals, two more layers with a finer k-mesh and more vacuum changed barriers by a mean of 0.01 eV (2% of their mean size) and at most 0.03 eV, and adsorption energies by a mean of 0.04 eV (1% or less of their mean size) and at most 0.14 eV. In 1 case the larger cell gave no barrier. In one more the two cells' lowest sites were unlike structures, 2.8 eV apart.", "In 11 random cases on flat metals, a wider cell changed barriers by a mean of 0.01 eV (3% of their mean size) and at most 0.07 eV, and adsorption energies by a mean of 0.04 eV (1% of their mean size) and at most 0.11 eV. In one more the two cells' lowest sites were unlike structures, 1.1 eV apart."], "meanings": "An adsorption energy is from the clean slab and the free atom, and is negative where the atom binds. A barrier for hopping is the highest saddle on the lowest route that was found from the adatom's lowest site to a copy of it, less that site's energy. A structure counts as rearranged, and not as a site, if an atom of the slab has left its place, or if the adatom lies over 2 Å below where it would touch the slab from above (by covalent radii).", "energies_eV": {"adsorption energy in the rearranged structure": {"r²SCAN+rVV10": -5.984, "PBEsol": -7.028, "RPBE": -5.395}}, "not_found": ["r²SCAN+rVV10 has no barrier for hopping in the easiest direction, as the starts that were followed sank or reacted on the learned potential. That is no proof that DFT has no site on the surface."], "agreement_between_methods": ["They agree on the sign of each energy that more than one of them gives."], "sites_and_saddles_in_r²SCAN+rVV10": {"rearranged structure": {"nearest_neighbours_A": "2 Mo at 2.47, 1 Cu at 2.55, 1 Mo at 2.74", "height_over_the_clean_slab's_outermost_atom_A": -0.05, "most_displaced_atom_of_the_slab": "Cu, by 2.75 Å, with its neighbours 2 Cu at 2.33, 1 Cu at 2.53, 1 Ru at 2.55 Å", "adatom's_Bader_charge_e": -0.48, "adatom's_Hirshfeld_moment_muB": 0.0, "change_in_the_work_function_eV": 0.03, "atoms_around_the_adatom_A": "Ru 0.00 0.00 0.00; Mo -0.66 -1.42 -1.90; Mo 1.12 1.10 -1.90; Cu -1.71 1.21 1.45; Mo -1.63 1.15 -1.87; Cu 2.77 -0.15 0.05; Cu 1.07 -2.57 0.05; Cu -0.68 2.80 0.09; Cu -2.87 -0.29 0.09; Cu -1.68 -2.66 0.09; Cu 1.95 2.48 0.09; Mo 2.06 -1.46 -2.01; Mo 0.22 -0.15 -4.14"}}, "clean_surface": {"work_function_eV": {"r²SCAN+rVV10": 4.4, "PBEsol": 4.45, "RPBE": 4.14}, "top_layer's_d_band_centre_from_the_Fermi_level_eV": {"r²SCAN+rVV10": {"Cu": -2.47}}}, "free_atom": {"moment_muB": {"r²SCAN+rVV10": 4.0, "PBEsol": 4.0, "RPBE": 4.0}}, "run_times": ["r²SCAN+rVV10 relaxation of a bulk metal in the DFT code (1 atoms): 9 s on 8 vCPUs (AMD EPYC).", "r²SCAN+rVV10 relaxation of a clean slab (64 atoms): 375 s on 16 vCPUs (AMD EPYC).", "search for sites and paths on the learned potential PET-MAD-S v1.6.0 (65 atoms): 86 s on 8 vCPUs (Intel Xeon).", "r²SCAN+rVV10 single points that steer the search in the DFT code, 4 runs (65 atoms): 112 to 1,089 s each on 16 vCPUs (AMD EPYC, Intel Xeon).", "search for sites and paths on the learned potential PET-OMat-S v1.0.0, corrected to the DFT points so far, 3 runs (65 atoms): 33 to 86 s each on 8 vCPUs (AMD EPYC, Intel Xeon).", "r²SCAN+rVV10 points that settle a minimum, and its search for lower states, in the DFT code (65 atoms): 2,493 s on 16 vCPUs (Intel Xeon).", "r²SCAN+rVV10 single point of a clean slab, with the search for lower states, in the DFT code (64 atoms): 405 s on 16 vCPUs (AMD EPYC).", "r²SCAN+rVV10 states of a free atom in the DFT code (1 atoms): 40 s on 8 vCPUs (AMD EPYC).", "PBEsol relaxation of a bulk metal in the DFT code (1 atoms): 7 s on 8 vCPUs (AMD EPYC).", "PBEsol relaxation of a clean slab, 2 runs (64 atoms): 21 to 232 s each on 16 vCPUs (AMD EPYC).", "PBEsol single point of a clean slab, with the search for lower states, in the DFT code (64 atoms): 183 s on 16 vCPUs (AMD EPYC).", "PBEsol states of a free atom in the DFT code (1 atoms): 14 s on 8 vCPUs (AMD EPYC).", "PBEsol points that settle a minimum, and its search for lower states, in the DFT code (65 atoms): 630 s on 16 vCPUs (Intel Xeon).", "RPBE relaxation of a bulk metal in the DFT code (1 atoms): 7 s on 8 vCPUs (AMD EPYC).", "RPBE relaxation of a clean slab, 2 runs (64 atoms): 26 to 214 s each on 16 vCPUs (AMD EPYC).", "RPBE single point of a clean slab, with the search for lower states, in the DFT code (64 atoms): 200 s on 16 vCPUs (AMD EPYC).", "RPBE states of a free atom in the DFT code (1 atoms): 16 s on 8 vCPUs (AMD EPYC).", "RPBE points that settle a minimum, and its search for lower states, in the DFT code (65 atoms): 344 s on 16 vCPUs (AMD EPYC)."]}